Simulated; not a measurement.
{"series": "A vacancy of O, in a stack of amorphous HfO₂ between Ru(0001) electrodes, by its depth", "what_changes": "its depth", "about": "These values are gathered from the members' own records, and the series may have further members that aren't given here. A pair of members is compared in the methods that have both. The methods disagree on it if two put it in opposite orders, each by more than any stated margin, and it's otherwise too close to tell if one is within that margin. Signs are counted likewise. A percentage is null where the mean size is within the margin. Agreement between methods doesn't show that they're right.", "quantities": [{"quantity": "the formation energy at the electrode's Fermi level, with atoms from their elements, in eV"}, {"quantity": "the shift of the electron barrier at the nearer interface, in eV", "methods_and_checks": ["Plane-wave PAW DFT, with waves that fade out about a cutoff of 510 eV and end at 561, a shifted 2×2×1 k-mesh and 0.2 eV of Gaussian smearing, extrapolated to none. The meta-GGA r²SCAN relaxed all the atoms, and so did the screened hybrid HSE06 for a defect that was put over 3.5 Å into the oxide. The other values, with the meta-GGA LAK's and the GGA PBEsol's, are single points on r²SCAN's structures. Each functional's last run had a search for lower electronic states, and a free spin unless a note says otherwise. A hybrid gives the oxide the widest gap of these, and is the least suited to the metal. Against 10 measured barriers for electrons, in stacks with stoichiometric interfaces, HSE06 was 1.34 eV off on average (42% of their size), mostly too low. That failed our check, as it did no better between like cases than predicting no change. Against 8 measured barriers for electrons, in stacks with oxidised interfaces, HSE06 was 0.80 eV off on average (25% of their size), mostly too low. That failed our check, as it did no better between like cases than predicting no change. A defect's shift of the barrier had the measured sign in 9 of 9 cases in HSE06, as a median over sites, though 7 of those medians were under 0.1 eV. No formation energy or size of a shift was checked. The members also differ in their sites' own bonding. The cell is neutral, so any charge on the defect comes from the electrodes, whose Fermi level sets it. Every value is for this cell's 10.5 × 10¹³ defects per cm², with no correction to a lone defect. Inside the oxide that density favours smaller charges, lowers a positive defect's levels and raises a negative one's. No value has vibrations or temperature. "], "members": [{"member": "2.2 Å from the electrode's outer plane at interface 1, where O120 had three Hf and one Ru", "note": "In r²SCAN the bonding also changed over 5 Å from the defect (Hf146–O152), which is particular to this model, and the bands' shifts include that dipole. With a free spin HSE06 makes a false magnet of this electrode (0.26 μB on its average atom), so its values here have no spin. In LAK the spins of far atoms differ from the clean stack's, which adds noise to that energy.", "HSE06": -0.22, "LAK": -0.22, "r²SCAN": -0.2, "PBEsol": -0.18}, {"member": "3.3 Å from the electrode's outer plane at interface 1, in the amorphous HfO₂, where O168 had three Hf", "note": "With a free spin HSE06 makes a false magnet of this electrode (0.26 μB on its average atom), so its values here have no spin. In LAK the spins of far atoms differ from the clean stack's, which adds noise to that energy.", "HSE06": -0.44, "LAK": -0.4, "r²SCAN": -0.39, "PBEsol": -0.36}, {"member": "3.3 Å from the electrode's outer plane at interface 2, in the amorphous HfO₂, where O198 had three Hf", "note": "The barrier's shift is this form's, and not the defect's in general. In r²SCAN another form is 0.03 eV higher, and at this cell's density shifts it by −0.33 eV instead of −0.17. With a free spin HSE06 makes a false magnet of this electrode (0.26 μB on its average atom), so its values here have no spin. In LAK the spins of far atoms differ from the clean stack's, which adds noise to that energy.", "HSE06": -0.21, "LAK": -0.18, "r²SCAN": -0.17, "PBEsol": -0.14}], "agreement": {"margin": 0.02, "all methods": {"on_each_member's_sign": {"agree": 3, "disagree": 0}, "on_each_pair's_order": {"agree": 2, "disagree": 0, "too_close_to_tell": 1}}, "LAK against HSE06": {"on_each_member's_sign": {"agree": 3, "disagree": 0}, "on_each_pair's_order": {"agree": 2, "disagree": 0, "too_close_to_tell": 1}, "mean_difference": 0.0233, "mean_absolute_difference_as_percent_of_the_mean_size": 8.0, "mean_absolute_difference_in_changes_between_members_as_percent_of_their_mean_size": 17.4}, "r²SCAN against HSE06": {"on_each_member's_sign": {"agree": 3, "disagree": 0}, "on_each_pair's_order": {"agree": 2, "disagree": 0, "too_close_to_tell": 1}, "mean_difference": 0.0367, "mean_absolute_difference_as_percent_of_the_mean_size": 12.6, "mean_absolute_difference_in_changes_between_members_as_percent_of_their_mean_size": 13.0}, "PBEsol against HSE06": {"on_each_member's_sign": {"agree": 3, "disagree": 0}, "on_each_pair's_order": {"agree": 2, "disagree": 0, "too_close_to_tell": 1}, "mean_difference": 0.0633, "mean_absolute_difference_as_percent_of_the_mean_size": 21.8, "mean_absolute_difference_in_changes_between_members_as_percent_of_their_mean_size": 17.4}}}]}